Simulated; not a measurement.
{"series": "Guests put into the same voids of amorphous Ir₄₅Ta₅₅, in which only the guest changes", "guest": "In", "host": "amorphous Ir₄₅Ta₅₅", "what": "One extra In atom, put in turn into each cell's roomiest void and the roomiest that lies 4.5 Å or more from that, and the lowest way that was found out of the place in which it comes to rest. That can be the site of a host atom, which it has pushed away. These are single hops, often uphill or with neighbours moving too, and not a path across the film.", "method": "Plane-wave PAW DFT in our DFT code, in neutral cells at the host's own lattice, with a Gaussian smearing of 0.1 eV and no vibrational terms. r²SCAN relaxed the atoms to about 0.025 eV/Å, and ran climbing-image elastic bands to 0.06, at the one k-point (¼, ¼, ¼) and without the program's default test that a top has only one unstable direction. Its energies are single points with a search for lower electronic states, on a shifted 2×2×2 mesh, with a smooth cutoff centred on 570 eV, and are extrapolated to no smearing. PBEsol and RPBE have the same structures, scaled to the host's volume in that functional, with no relaxation or search of their own, so a very low barrier can come out negative. They start from r²SCAN's state, or for a foreign guest from V to Ni afresh, with a moment on it.", "search": "The learned potential PET-MAD-S 1.6 let the guest fall, up to six times, to any lower state that it found within 2 Å or behind a barrier under 0.3 eV. It then pulled it in up to 16 directions until it rested in a well 2 Å or more away, and relaxed up to six of those paths. r²SCAN ran up to four of the lowest. From r²SCAN's start, another learned potential then made bands to up to 32 points around the guest, and r²SCAN ran up to three of the lowest. Where r²SCAN met a lower start, both searches proposed again from there, for up to six rounds in all. r²SCAN's lowest band from the last start that moves the guest 1.8 Å or more is given, with any that ends in a well preferred.", "definitions": "The solution energy is the cell's with the guest, less the host's and that of an atom of the guest's element. Where the host relaxed to a lower state once the guest was taken out, that state is the reference (host_settled_by_eV). The barrier is the path's top over its start, and the top over the element is the sum of those two. Any settling of the glass along the path counts in its top and end. An element's reference is its crystal, relaxed in each functional: body-centred tetragonal In. A rate is (kT/h) exp(−barrier/kT), with that prefactor assumed, for a guest that is already at the start. It ignores the hop back, and so is no rate of diffusion. Neighbours lie within 0.45 Å of the sum of the two covalent radii. Charges and volumes are Bader's, and are null where the program warned of unstable basins at or beside the guest, and for Be, whose charges proved erratic. Moments are Hirshfeld's, and in a host that is otherwise no magnet a small one on the cell alone may be an artefact. atoms_near lists those within 3.6 Å of the guest, by their x, y and z from it in Å. band is at the one k-point, and gives each image's distance of the guest from its start in Å, and its energy in eV. Of the other bands, an unfinished one was usually stopped as too high, so its top is no saddle, and one to no well ends under 0.05 eV below its top. band's_warnings are the program's own codes. estimated_change_at_a_relaxed_volume_eV comes from the pressures and the bulk modulus, and isn't included in any value.", "lab_check": "This missed its check. In 16 scored cases in glasses of metals alone, the main method's mean barrier was on average 48% from the measured activation energy of diffusion (Hahn et al., 1987; Dörner and Mehrer, 1991; Sharma et al., 1994; Faupel et al., 2003; Rigoni et al., 2024), and too low in all, where our mark was 20%. So these single hops' barriers and rates shouldn't be taken for those of long-range diffusion. Changes between guests in one glass were off by a mean of 0.18 eV, or 65% of their measured size, and 8 of the 8 over 0.3 eV had the right sign. Ag's mean barrier in CuZr was 32% over a doubtful measurement that we had set aside beforehand. No solution energy was checked.", "known_errors": "Sites differ, so in nitrides and carbides a case's mean solution energy has a standard error of about 0.24 eV (34% of its typical size), and its mean barrier one of 0.23 eV (18%). In other hosts those are 0.16 eV (26%) and 0.18 eV (16%). A missed path leaves a barrier too high, and a missed site leaves a solution energy too high and usually its barrier too low. A settling of the glass that no run exposed counts as binding, and leaves a solution energy too low. The later rounds of the search lowered the first round's top by over 0.1 eV in 161 of 791 voids. In 5% of hops the motion across the top is chiefly the host's, so the barrier of the guest's own step may differ. In 15 cases, a search twice as hard from another seed moved 90 solution energies by a mean of 0.24 eV (31% of their mean size): 22 down and 14 up by over 0.1 eV, and at worst by 2.0. It moved 88 barriers by a mean of 0.29 eV (22% of their mean size): 22 down and 24 up by over 0.1 eV, and at worst by 2.5. It moved those 15 cases' mean barriers by a mean of 0.16 eV (12% of their mean size). Going from the one k-point to the mesh moved 1309 barriers of voids and vacancies by a mean of 0.05 eV (5% of their mean size), and a 3×3×3 mesh then moved 16 voids' barriers by a mean of 0.02 eV (1% of their mean size). VASP's r²SCAN, on the same structures, differed from 23 barriers by a mean of 0.005 eV (0.5% of their mean size). The test of a top's order left 13 voids' barriers unchanged, 12 of them in metallic glasses. Three more, in trial cells of nitrides, gave no comparison, as the repeat found a lower start. No larger cell was tried.", "the_host": {"cells": "3 periodic cells with no surface, chosen from four or five for a low energy and no strong Bragg peak, though so small a cell can be partly ordered or demixed. Learned potentials quenched them from the melt (NEP89, under 1 GPa, at about 40 and 100 K/ps; PET-MAD-S 1.6 at about 70 K/ps). The learned PET-MAD-S 1.6 annealed each briefly and kept whichever of 630 or more local disturbances, swaps of unlike atoms among them, lowered it, and r²SCAN relaxed it to about zero stress. Such a glass can still settle further, and a deposited film can be more porous, less pure or crystalline.", "atoms_in_a_cell": {"Ir": 45, "Ta": 55}, "in_r²SCAN_without_spin": {"density_g_cm3": 18.39, "one_cell's_rough_bulk_modulus_GPa": 260, "states_at_the_Fermi_level_per_eV_and_atom": 0.63, "mean_Bader_charges_e": {"Ir": -1.43, "Ta": 1.17}}}, "over_the_voids": {"solution_energy_eV": {"count": 6, "mean": {"r²SCAN": 1.19, "PBEsol": 1.06, "RPBE": 1.35}, "r²SCAN's_range": [0.48, 1.66], "r²SCAN's_standard_error": 0.2, "methods'_agreement_beyond_0.05_eV": {"on_each_member's_sign": {"agree": 6, "disagree": 0}, "on_each_pair's_order": {"agree": 13, "disagree": 0, "too_close_to_tell": 2}}}, "barrier_eV": {"count": 6, "mean": {"r²SCAN": 1.65, "PBEsol": 1.55, "RPBE": 1.49}, "r²SCAN's_range": [0.47, 2.55], "r²SCAN's_standard_error": 0.29, "methods'_agreement_beyond_0.05_eV": {"on_each_member's_sign": {"agree": 5, "disagree": 1}, "on_each_pair's_order": {"agree": 14, "disagree": 1}}}, "top_over_the_element_eV": {"count": 6, "mean": {"r²SCAN": 2.84, "PBEsol": 2.6, "RPBE": 2.84}, "r²SCAN's_range": [1.25, 3.68], "r²SCAN's_standard_error": 0.36, "methods'_agreement_beyond_0.05_eV": {"on_each_member's_sign": {"agree": 6, "disagree": 0}, "on_each_pair's_order": {"agree": 14, "disagree": 0, "too_close_to_tell": 1}}}}, "voids": [{"cell": 1, "took_the_site_of_a_host_atom": "Ir", "solution_energy_eV": {"r²SCAN": 1.66, "PBEsol": 1.59, "RPBE": 1.84}, "barrier_eV": {"r²SCAN": 1.27, "PBEsol": 1.07, "RPBE": 1.15}, "top_over_the_element_eV": {"r²SCAN": 2.92, "PBEsol": 2.66, "RPBE": 3.0}, "end_over_start_eV": {"r²SCAN": -0.03, "PBEsol": -0.18, "RPBE": -0.07}, "log10_of_the_hop's_rate_per_s": {"100 °C": {"r²SCAN": -4.2, "PBEsol": -1.6, "RPBE": -2.7, "spread": 2.6}, "400 °C": {"r²SCAN": 3.7, "PBEsol": 5.1, "RPBE": 4.5, "spread": 1.4}}, "in_r²SCAN": {"start's_distance_from_the_void_Å": 1.4, "at_the_start": {"neighbours": {"Ir": {"count": 1, "shortest_Å": 2.64, "mean_Å": 2.64}, "Ta": {"count": 10, "shortest_Å": 2.66, "mean_Å": 2.99}}, "charge_e": -0.29, "volume_Å³": 18.4, "moment_μB": 0.0, "atoms_near": "Ir -0.44 1.82 -1.87; Ta 0.19 -0.07 2.66; Ta -0.45 -1.81 -2.03; Ta 1.92 0.29 -2.16; Ta 2.74 0.58 0.96; Ta -1.96 -2.16 0.54; Ta -0.99 2.72 0.77; Ta -2.50 -0.03 -1.67; Ta 0.78 -3.03 0.38; Ta -2.96 0.57 1.14; Ta 1.70 2.80 -0.39; Ir 2.74 -1.71 -0.77"}, "host_atoms_displaced_over_1_Å_at_the_start": {"Ir": 1}, "rise_in_the_cell's_pressure_on_insertion_GPa": 2.9, "estimated_change_at_a_relaxed_volume_eV": {"solution_energy": -0.17, "barrier": 0.02}, "at_the_top": {"neighbours": {"Ir": {"count": 3, "shortest_Å": 2.61, "mean_Å": 2.75}, "Ta": {"count": 6, "shortest_Å": 2.68, "mean_Å": 2.82}}, "charge_e": -0.2, "volume_Å³": 17.6, "moment_μB": 0.0, "atoms_near": "Ir -1.52 1.71 -1.24; Ir 1.80 -1.74 -0.86; Ta -1.13 0.48 2.38; Ta 0.82 0.43 -2.61; Ta 1.99 0.95 1.72; Ta -0.36 -2.77 0.38; Ta -1.58 -1.45 -1.93; Ta 0.67 2.89 -0.14; Ir 1.14 -1.58 2.27"}, "moving_most_across_the_top": "the guest", "at_the_end": {"neighbours": {"Ir": {"count": 5, "shortest_Å": 2.75, "mean_Å": 2.89}, "Ta": {"count": 7, "shortest_Å": 2.78, "mean_Å": 3.08}}, "charge_e": 0.29, "volume_Å³": 16.8, "moment_μB": 0.0}, "jump_Å": 2.56, "neighbours_left_behind": 5, "other_atoms_that_moved_over_1_Å": ["Ta 2.5", "Ir 2.0"], "band": [[0.0, 0.0], [0.2, 0.07], [0.5, 0.44], [0.9, 1.01], [1.2, 1.21], [1.6, 1.04], [1.9, 0.71], [2.1, 0.36], [2.3, 0.28], [2.3, 0.12], [2.6, 0.0]], "other_bands'_tops_eV": ["1.21", "3.03 (unfinished)", "3.49 (unfinished)"], "moved_with_spin": false, "rise_in_the_cell's_pressure_from_start_to_top_GPa": -0.16}}, {"cell": 1, "solution_energy_eV": {"r²SCAN": 1.65, "PBEsol": 1.53, "RPBE": 1.84}, "barrier_eV": {"r²SCAN": 1.68, "PBEsol": 1.73, "RPBE": 1.56}, "top_over_the_element_eV": {"r²SCAN": 3.33, "PBEsol": 3.26, "RPBE": 3.4}, "end_over_start_eV": {"r²SCAN": 0.78, "PBEsol": 0.98, "RPBE": 0.76}, "log10_of_the_hop's_rate_per_s": {"100 °C": {"r²SCAN": -9.9, "PBEsol": -10.5, "RPBE": -8.2, "spread": 2.3}, "400 °C": {"r²SCAN": 0.5, "PBEsol": 0.2, "RPBE": 1.4, "spread": 1.2}}, "in_r²SCAN": {"start's_distance_from_the_void_Å": 1.0, "at_the_start": {"neighbours": {"Ir": {"count": 5, "shortest_Å": 2.74, "mean_Å": 2.93}, "Ta": {"count": 7, "shortest_Å": 2.58, "mean_Å": 2.83}}, "charge_e": -0.19, "volume_Å³": 16.3, "moment_μB": 0.0, "atoms_near": "Ta 1.52 0.77 -1.94; Ta -2.42 -0.50 0.99; Ta 0.31 0.34 2.63; Ir 0.23 -1.88 -1.99; Ir 1.09 2.45 0.60; Ta 0.01 -2.60 0.90; Ta -1.72 0.16 -2.30; Ir -0.87 2.50 -1.22; Ta 2.79 0.60 0.77; Ir -1.44 2.08 1.62; Ir -2.18 -2.20 -0.95; Ta 2.60 -1.86 -0.80"}, "host_atoms_displaced_over_1_Å_at_the_start": {}, "rise_in_the_cell's_pressure_on_insertion_GPa": 2.6, "estimated_change_at_a_relaxed_volume_eV": {"solution_energy": -0.14, "barrier": -0.14}, "at_the_top": {"neighbours": {"Ir": {"count": 3, "shortest_Å": 2.56, "mean_Å": 2.66}, "Ta": {"count": 5, "shortest_Å": 2.62, "mean_Å": 2.86}}, "charge_e": -0.05, "volume_Å³": 17.8, "moment_μB": 0.0, "atoms_near": "Ir 1.05 1.97 -1.25; Ta -1.43 -1.69 1.40; Ir -0.40 1.33 2.22; Ta -0.84 -1.14 -2.30; Ir 2.19 1.43 1.00; Ta 2.40 -0.42 -1.44; Ta -2.60 1.62 0.28; Ta 1.33 -0.60 2.71; Ir 1.37 -2.80 -1.60; Ir -0.99 -3.35 -0.58"}, "moving_most_across_the_top": "the guest", "at_the_end": {"neighbours": {"Ir": {"count": 4, "shortest_Å": 2.65, "mean_Å": 2.81}, "Ta": {"count": 7, "shortest_Å": 2.79, "mean_Å": 3.06}}, "charge_e": -0.02, "volume_Å³": 18.3, "moment_μB": 0.0}, "jump_Å": 2.7, "neighbours_left_behind": 6, "other_atoms_that_moved_over_1_Å": ["Ir 2.0"], "band": [[0.0, 0.0], [0.4, 0.27], [0.9, 1.18], [1.5, 1.62], [1.9, 1.44], [2.2, 1.19], [2.5, 0.87], [2.7, 0.71]], "other_bands'_tops_eV": ["1.65", "1.79", "1.82", "1.88 (unfinished)", "1.89 (unfinished)"], "moved_with_spin": false, "rise_in_the_cell's_pressure_from_start_to_top_GPa": 1.06}}, {"cell": 2, "solution_energy_eV": {"r²SCAN": 0.48, "PBEsol": 0.44, "RPBE": 0.7}, "barrier_eV": {"r²SCAN": 2.03, "PBEsol": 1.94, "RPBE": 1.79}, "top_over_the_element_eV": {"r²SCAN": 2.51, "PBEsol": 2.38, "RPBE": 2.49}, "end_over_start_eV": {"r²SCAN": 1.88, "PBEsol": 1.91, "RPBE": 1.68}, "log10_of_the_hop's_rate_per_s": {"100 °C": {"r²SCAN": -14.5, "PBEsol": -13.3, "RPBE": -11.2, "spread": 3.3}, "400 °C": {"r²SCAN": -2.0, "PBEsol": -1.4, "RPBE": -0.2, "spread": 1.8}}, "in_r²SCAN": {"start's_distance_from_the_void_Å": 0.3, "at_the_start": {"neighbours": {"Ir": {"count": 5, "shortest_Å": 2.59, "mean_Å": 2.73}, "Ta": {"count": 6, "shortest_Å": 2.73, "mean_Å": 2.91}}, "charge_e": 0.17, "volume_Å³": 15.9, "moment_μB": 0.0, "atoms_near": "Ir 1.38 2.19 0.07; Ir 2.55 -0.36 0.72; Ir -1.75 -2.06 -0.13; Ta -0.60 -0.32 -2.64; Ir -0.54 -1.36 2.35; Ta -2.32 0.45 1.47; Ta 1.01 -2.60 0.68; Ir -2.65 0.43 -1.09; Ta -1.00 2.69 -0.94; Ta 2.30 0.47 -1.91; Ta 0.84 1.02 2.75"}, "host_atoms_displaced_over_1_Å_at_the_start": {"Ir": 1}, "rise_in_the_cell's_pressure_on_insertion_GPa": 2.84, "estimated_change_at_a_relaxed_volume_eV": {"solution_energy": -0.14, "barrier": -0.12}, "at_the_top": {"neighbours": {"Ir": {"count": 6, "shortest_Å": 2.65, "mean_Å": 2.85}, "Ta": {"count": 6, "shortest_Å": 2.67, "mean_Å": 3.01}}, "charge_e": 0.27, "volume_Å³": 16.0, "moment_μB": 0.0, "atoms_near": "Ir -0.33 -1.00 2.43; Ta -0.40 0.09 -2.63; Ir 2.61 -0.02 0.75; Ir 1.34 2.40 0.03; Ta -2.16 0.96 1.48; Ta 1.31 -2.35 0.93; Ir -2.60 0.78 -1.05; Ir -2.05 -1.89 -0.97; Ir 0.34 -2.66 -1.62; Ta 2.44 0.91 -1.90; Ta 0.93 1.44 2.78; Ta -0.99 3.00 -0.91"}, "moving_most_across_the_top": "Ir, 3.0 Å from the guest", "at_the_end": {"neighbours": {"Ir": {"count": 5, "shortest_Å": 2.58, "mean_Å": 2.74}, "Ta": {"count": 5, "shortest_Å": 2.76, "mean_Å": 2.9}}, "charge_e": 0.16, "volume_Å³": 16.6, "moment_μB": 0.0}, "jump_Å": 2.02, "neighbours_left_behind": 5, "other_atoms_that_moved_over_1_Å": ["Ir 2.0", "Ta 1.2"], "band": [[0.0, 0.0], [0.1, 0.18], [0.3, 1.01], [0.5, 1.86], [0.7, 1.8], [1.5, 1.75], [2.0, 1.74]], "other_bands'_tops_eV": ["2.47", "2.63 (unfinished)", "3.04 (unfinished)", "3.29 (unfinished)", "3.79 (unfinished)"], "proposed_paths_that_gave_no_band": 1, "moved_with_spin": false, "rise_in_the_cell's_pressure_from_start_to_top_GPa": 0.94}}, {"cell": 2, "took_the_site_of_a_host_atom": "Ta", "solution_energy_eV": {"r²SCAN": 1.44, "PBEsol": 1.13, "RPBE": 1.47}, "barrier_eV": {"r²SCAN": 1.87, "PBEsol": 2.08, "RPBE": 1.81}, "top_over_the_element_eV": {"r²SCAN": 3.32, "PBEsol": 3.21, "RPBE": 3.29}, "end_over_start_eV": {"r²SCAN": 1.22, "PBEsol": 1.36, "RPBE": 1.19}, "log10_of_the_hop's_rate_per_s": {"100 °C": {"r²SCAN": -12.4, "PBEsol": -15.2, "RPBE": -11.6, "spread": 3.6}, "400 °C": {"r²SCAN": -0.9, "PBEsol": -2.4, "RPBE": -0.4, "spread": 2.0}}, "in_r²SCAN": {"start's_distance_from_the_void_Å": 2.1, "at_the_start": {"neighbours": {"Ir": {"count": 6, "shortest_Å": 2.65, "mean_Å": 2.84}, "Ta": {"count": 7, "shortest_Å": 2.91, "mean_Å": 3.14}}, "charge_e": 0.43, "volume_Å³": 15.6, "moment_μB": 0.0, "atoms_near": "Ir -1.32 -2.15 -0.83; Ir -0.18 -0.14 2.68; Ir 0.38 1.55 -2.23; Ta -2.62 0.57 -1.14; Ta 1.90 2.20 0.31; Ir 1.82 -2.28 -0.30; Ir -0.76 2.83 -0.29; Ta 2.35 -0.62 1.69; Ir -2.58 -0.61 1.54; Ta 2.80 0.08 -1.35; Ta 0.12 -2.82 1.48; Ta -0.88 -0.35 -3.23; Ta -1.98 2.10 1.97"}, "host_atoms_displaced_over_1_Å_at_the_start": {"Ta": 2}, "rise_in_the_cell's_pressure_on_insertion_GPa": 2.69, "estimated_change_at_a_relaxed_volume_eV": {"solution_energy": -0.13, "barrier": -0.14}, "at_the_top": {"neighbours": {"Ir": {"count": 6, "shortest_Å": 2.68, "mean_Å": 2.92}, "Ta": {"count": 6, "shortest_Å": 2.93, "mean_Å": 3.23}}, "charge_e": 0.51, "volume_Å³": 17.1, "moment_μB": 0.0, "atoms_near": "Ir -0.18 -0.35 2.65; Ir 1.66 -1.06 -1.93; Ir 2.38 -1.32 0.65; Ta -2.13 2.00 -0.05; Ta -0.57 1.05 -2.73; Ir 0.76 2.61 -1.25; Ta -0.87 -1.88 -2.27; Ir -2.76 -0.35 -1.35; Ir 0.24 2.12 2.38; Ta 3.11 1.11 -0.42; Ta 0.44 -3.48 -0.36; Ta 2.37 0.35 2.61"}, "moving_most_across_the_top": "Ir, 2.7 Å from the guest", "at_the_end": {"neighbours": {"Ir": {"count": 7, "shortest_Å": 2.81, "mean_Å": 3.03}, "Ta": {"count": 6, "shortest_Å": 2.95, "mean_Å": 3.16}}, "charge_e": 0.48, "volume_Å³": 17.5, "moment_μB": 0.0}, "jump_Å": 1.93, "neighbours_left_behind": 6, "other_atoms_that_moved_over_1_Å": ["Ir 3.4", "Ir 1.7", "Ta 1.1"], "band": [[0.0, 0.0], [0.2, 0.06], [0.7, 0.62], [0.9, 0.81], [1.0, 1.09], [1.2, 1.61], [1.3, 1.72], [1.5, 1.85], [1.6, 1.92], [1.6, 1.57], [1.9, 1.3]], "other_bands'_tops_eV": ["3.95 (unfinished)", "4.17 (unfinished)"], "moved_with_spin": false, "rise_in_the_cell's_pressure_from_start_to_top_GPa": 1.12}}, {"cell": 3, "solution_energy_eV": {"r²SCAN": 1.13, "PBEsol": 0.82, "RPBE": 1.19}, "barrier_eV": {"r²SCAN": 2.55, "PBEsol": 2.6, "RPBE": 2.42}, "top_over_the_element_eV": {"r²SCAN": 3.68, "PBEsol": 3.42, "RPBE": 3.61}, "end_over_start_eV": {"r²SCAN": 0.56, "PBEsol": 0.45, "RPBE": 0.53}, "log10_of_the_hop's_rate_per_s": {"100 °C": {"r²SCAN": -21.5, "PBEsol": -22.3, "RPBE": -19.8, "spread": 2.5}, "400 °C": {"r²SCAN": -5.9, "PBEsol": -6.3, "RPBE": -5.0, "spread": 1.3}}, "in_r²SCAN": {"start's_distance_from_the_void_Å": 1.0, "at_the_start": {"neighbours": {"Ir": {"count": 5, "shortest_Å": 2.77, "mean_Å": 2.9}, "Ta": {"count": 8, "shortest_Å": 2.95, "mean_Å": 3.15}}, "charge_e": 0.38, "volume_Å³": 16.9, "moment_μB": 0.0, "atoms_near": "Ir -1.80 1.58 1.40; Ir -2.34 -1.07 1.19; Ir 1.24 0.67 -2.48; Ir 0.59 -1.79 -2.21; Ta 2.95 -0.02 0.03; Ta 1.63 2.39 -0.59; Ta -1.74 -2.04 -1.25; Ta -0.50 -0.34 2.92; Ir 1.91 -1.07 2.26; Ta 0.06 -2.83 1.44; Ta -2.90 0.90 -1.03; Ta -1.34 0.09 -3.22; Ta 1.97 1.74 2.30; Ir -0.78 2.52 -2.43"}, "host_atoms_displaced_over_1_Å_at_the_start": {"Ir": 4, "Ta": 1}, "rise_in_the_cell's_pressure_on_insertion_GPa": 2.33, "estimated_change_at_a_relaxed_volume_eV": {"solution_energy": -0.1, "barrier": -0.12}, "at_the_top": {"neighbours": {"Ir": {"count": 4, "shortest_Å": 2.49, "mean_Å": 2.66}, "Ta": {"count": 6, "shortest_Å": 2.76, "mean_Å": 3.0}}, "charge_e": 0.19, "volume_Å³": 16.4, "moment_μB": 0.0, "atoms_near": "Ir 2.20 -0.91 -0.74; Ir -0.93 1.31 2.01; Ir -1.86 -1.33 1.51; Ta -2.66 0.20 -0.69; Ta -0.79 -2.53 -0.94; Ta 2.26 1.72 -0.16; Ir -0.19 1.87 -2.13; Ta -1.05 2.90 0.02; Ta -0.89 -0.44 -2.96; Ta -0.04 -0.83 3.28"}, "moving_most_across_the_top": "Ir, 2.5 Å from the guest", "at_the_end": {"neighbours": {"Ir": {"count": 5, "shortest_Å": 2.65, "mean_Å": 2.83}, "Ta": {"count": 6, "shortest_Å": 2.82, "mean_Å": 3.12}}, "charge_e": 0.34, "volume_Å³": 16.7, "moment_μB": 0.0}, "jump_Å": 2.21, "neighbours_left_behind": 7, "other_atoms_that_moved_over_1_Å": ["Ir 3.2", "Ir 1.3", "Ta 1.1"], "band": [[0.0, 0.0], [0.3, 0.27], [0.3, 0.27], [0.5, 0.99], [0.3, 1.82], [0.8, 2.46], [1.0, 2.22], [1.2, 2.1], [1.6, 1.7], [2.0, 1.01], [2.2, 0.58]], "other_bands'_tops_eV": ["3.98", "2.78 (unfinished)", "5.31 (unfinished)"], "moved_with_spin": false, "rise_in_the_cell's_pressure_from_start_to_top_GPa": 1.06}}, {"cell": 3, "solution_energy_eV": {"r²SCAN": 0.78, "PBEsol": 0.83, "RPBE": 1.04}, "barrier_eV": {"r²SCAN": 0.47, "PBEsol": -0.14, "RPBE": 0.18}, "top_over_the_element_eV": {"r²SCAN": 1.25, "PBEsol": 0.69, "RPBE": 1.22}, "end_over_start_eV": {"r²SCAN": 0.33, "PBEsol": -0.41, "RPBE": 0.05}, "log10_of_the_hop's_rate_per_s": {"100 °C": {"r²SCAN": 6.5, "PBEsol": 12.9, "RPBE": 10.5, "spread": 6.4}, "400 °C": {"r²SCAN": 9.6, "PBEsol": 13.1, "RPBE": 11.8, "spread": 3.5}}, "in_r²SCAN": {"start's_distance_from_the_void_Å": 0.8, "at_the_start": {"neighbours": {"Ir": {"count": 4, "shortest_Å": 2.57, "mean_Å": 2.66}, "Ta": {"count": 7, "shortest_Å": 2.75, "mean_Å": 3.09}}, "charge_e": 0.3, "volume_Å³": 16.2, "moment_μB": 0.0, "atoms_near": "Ir -1.42 1.77 1.19; Ir -1.37 -2.18 -0.27; Ir 2.25 0.09 -1.56; Ir 0.98 -1.93 1.70; Ta 1.23 -2.27 -0.96; Ta 1.03 2.65 -0.12; Ta -1.54 2.15 -1.40; Ta 2.75 0.29 1.33; Ta 0.35 0.72 3.13; Ta -3.26 -0.32 -0.04; Ta 0.47 -0.01 -3.41"}, "host_atoms_displaced_over_1_Å_at_the_start": {"Ta": 1}, "rise_in_the_cell's_pressure_on_insertion_GPa": 3.16, "estimated_change_at_a_relaxed_volume_eV": {"solution_energy": -0.19, "barrier": 0.13}, "at_the_top": {"neighbours": {"Ir": {"count": 5, "shortest_Å": 2.59, "mean_Å": 2.82}, "Ta": {"count": 5, "shortest_Å": 2.77, "mean_Å": 3.01}}, "charge_e": 0.24, "volume_Å³": 16.7, "moment_μB": 0.0, "atoms_near": "Ir -2.56 0.04 0.34; Ta 2.55 -0.25 1.04; Ir 1.29 -0.32 -2.44; Ir 0.66 -2.57 0.84; Ta 0.66 2.39 -1.44; Ir -1.48 -2.03 -1.44; Ta 0.03 -0.58 2.86; Ta -1.94 0.66 -2.19; Ir -0.43 2.70 1.40; Ta 1.09 -2.78 -1.78; Ir 3.09 1.16 -1.20"}, "moving_most_across_the_top": "Ir, 5.1 Å from the guest", "at_the_end": {"neighbours": {"Ir": {"count": 5, "shortest_Å": 2.61, "mean_Å": 2.85}, "Ta": {"count": 5, "shortest_Å": 2.82, "mean_Å": 3.02}}, "charge_e": 0.38, "volume_Å³": 16.2, "moment_μB": 0.0}, "jump_Å": 1.96, "neighbours_left_behind": 3, "other_atoms_that_moved_over_1_Å": ["Ir 1.5", "Ir 1.3", "Ta 1.2", "Ta 1.2", "Ta 1.2", "Ir 1.1", "Ir 1.0", "Ir 1.0", "Ta 1.0", "Ir 1.0"], "band": [[0.0, 0.0], [0.1, 0.15], [0.3, 0.0], [0.7, 0.42], [1.1, 0.29], [1.2, -0.04], [1.2, 0.24], [1.2, 0.47], [1.4, 0.52], [1.6, 0.43], [2.0, 0.31]], "band's_warnings": ["neb_end_point"], "other_bands'_tops_eV": ["1.39", "1.78", "2.18 (unfinished)", "2.56 (unfinished)"], "proposed_paths_that_gave_no_band": 2, "moved_with_spin": false, "rise_in_the_cell's_pressure_from_start_to_top_GPa": -1.35}}], "run_times": ["a search for paths on the learned potential PET-MAD-S 1.6 (101 atoms): 4,272 s on 16 vCPUs (Intel Xeon).", "r²SCAN relaxations and elastic bands in our DFT code, for a guest in a void, 14 runs (101 atoms): 59 to 313 s each on one H100.", "searches for saddles and their ends with a learned potential, and not DFT, 7 runs (101 atoms): 34 to 72 s each on one shared H100.", "searches for lower electronic states, and single points in r²SCAN, PBEsol and RPBE, in our DFT code, 7 runs (100 to 101 atoms): 60 to 192 s each on one H100.", "a search for paths on the learned potential PET-MAD-S 1.6 (101 atoms): 1,766 s on 4 vCPUs (Intel Xeon).", "r²SCAN relaxation of an element's crystal in our DFT code (1 atoms): 39 s on 8 vCPUs (AMD EPYC 9755).", "PBEsol relaxation of an element's crystal in our DFT code (1 atoms): 30 s on 8 vCPUs (AMD EPYC 9755).", "RPBE relaxation of an element's crystal in our DFT code (1 atoms): 32 s on 8 vCPUs (AMD EPYC 9755).", "searches for lower electronic states, and single points in r²SCAN, PBEsol and RPBE, in our DFT code, 2 runs (100 atoms): 58 to 59 s each on one H200."]}